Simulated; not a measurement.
{"material": "Al0.75Sc0.25N with Ga on 16.7% of the cation sites, as a (0001) film at +3% biaxial strain", "series": ["Al0.75Sc0.25N with 8 X on cation sites, in a cell of 48 formula units, as a film at +3% strain: the element X changes", "Al0.75Sc0.25N with n Ga on cation sites, in a cell of 48 formula units, as a film at +3% strain: the number n changes", "Al0.75Sc0.25N with 8 Ga on cation sites, in a cell of 48 formula units, as a film: the strain changes"], "method": "Plane-wave PAW DFT in our DFT code, with static nuclei, in a neutral periodic cell of 48 formula units, Al28Sc12Ga8N48. Structures were searched with the learned potential PET-MAD, which also proposed the steps, and relaxed on r²SCAN+rVV10's forces at the k-point (¼, ¼, ¼). Values in r²SCAN, PBEsol and LDA are each relaxed again in that functional, on its own lattice, and HSE06's are single points on the r²SCAN+rVV10 structures. Energies, gaps and charges are taken on four k-points that include Γ, after a search for lower electronic states, which also tries spin in the main method, and in the others if the gap is narrow. A gap is between the last filled and the first empty level there, a defect's included. The smooth cutoff is centred at 570 eV, or 510 eV in HSE06. The film is a bulk cell with no surfaces, whose plane is held at this strain from the same composition's stress-free wurtzite phase (positive is tensile). Its height is free. The cations are in one fixed quasi-random arrangement. Coordinations are Hoppe's effective ones, with their weighted bond lengths. The layered structure is the wurtzite's own cell, relaxed with each column's mean buckling held at zero, so it needn't be a minimum. Two cells' levels are lined up by the mean electrostatic potential at their N atoms. There is no vibrational, surface or interface energy.", "known_errors": ["The checks against measurements give mean differences, for r²SCAN+rVV10 unless another method is named. Our marks were set beforehand. A value's is in brackets, and changes between compositions or stresses have to be within 50% of their size, with 80% going the right way.", "The lattice constant a, against AlScN and GaScN films: 0.8% off on 13 values (mark 1%); the changes are 31% off; 9 of 9 go the right way. This met our marks.", "The ratio c/a, against AlScN, AlBN, GaScN and ZnMgO films: 0.9% off on 20 values (mark 1.5%); the changes are 33% off; 12 of 12 go the right way. This met our marks.", "The HSE06 gap, against AlScN, AlBN, AlYN and ZnMgO films: 12% off on 13 values (mark 10%); the changes are 39% off; 7 of 8 go the right way. This missed our marks.", "The dopant's share past which rock salt is lower than wurtzite, against where it first appears in films: 33% off on 4 values (mark 25%). This missed our marks. It's 49% against 35 to 40% in AlScN, 37% against 58% in ZnMgO, and 19% against 30% in AlCrN.", "Other dopants weren't checked, nor the effects of vacancies or strain.", "VASP's r²SCAN+rVV10 differs by 1% on 7 energies (of 339 meV per formula unit on average).", "In undoped crystals, on 33 energies (of 350 meV per formula unit on average), the differences from the RPA are 3% for r²SCAN+rVV10, 5% for r²SCAN, 9% for PBEsol, 6% for LDA and 4% for HSE06.", "A doped cell's stress-free phases are searched twice, the second time harder. So a lower form may remain.", "Another quasi-random arrangement of the dopants changed 36 energies between phases by 5% on average, and 27 meV per formula unit at most."], "energy_over_the_wurtzite_phase_meV_per_formula_unit": {"layered hexagonal (held flat)": {"r²SCAN+rVV10": 152.5, "r²SCAN": 162.4, "PBEsol": 121.1, "LDA": 116.9, "HSE06": 155.2, "methods_agree_on_the_sign": "yes"}}, "lowest_of_these": {"r²SCAN+rVV10": "wurtzite", "r²SCAN": "wurtzite", "PBEsol": "wurtzite", "LDA": "wurtzite", "HSE06": "wurtzite"}, "changes": {"from": "Al0.75Sc0.25N with Ga on 16.7% of the cation sites, as a (0001) film at 0% biaxial strain", "the layered hexagonal (held flat) phase's energy over the wurtzite phase's, in meV per formula unit": {"r²SCAN+rVV10": -178.9, "r²SCAN": -176.6, "PBEsol": -172.0, "LDA": -178.3, "HSE06": -176.6, "methods_agree_on_the_sign": "yes"}, "the wurtzite phase's gap, in eV": {"r²SCAN+rVV10": -0.6, "r²SCAN": -0.57, "PBEsol": -0.58, "LDA": -0.62, "HSE06": -0.58, "methods_agree_on_the_sign": "yes"}, "the wurtzite phase's last filled and first empty levels, in eV": {"HSE06": [0.42, -0.17]}}, "phases": {"wurtzite": {"search": "PET-MAD relaxed 17 starts, of which 17 kept this phase, and r²SCAN+rVV10 refined 1.", "r²SCAN+rVV10": {"a_A": 3.324, "c_A": 4.892, "c_over_a": 1.471, "mean_u": 0.4032, "least_and_most_buckling_of_a_column_A": [0.24, 0.56], "volume_per_cation_site_A3": 23.41, "by_element": {"Al": {"coordination": 4.0, "bond_A": 1.924, "bader_charge_e": 2.49}, "Ga": {"coordination": 4.0, "bond_A": 1.978, "bader_charge_e": 1.64}, "Sc": {"coordination": 4.1, "bond_A": 2.108, "bader_charge_e": 1.9}, "N": {"coordination": 3.8, "bond_A": 1.964, "bader_charge_e": -2.2}}, "mean_stress_in_the_plane_GPa": 9.2}, "r²SCAN": {"a_A": 3.328, "c_A": 4.909}, "PBEsol": {"a_A": 3.329, "c_A": 4.874}, "LDA": {"a_A": 3.303, "c_A": 4.822}, "gap_eV": {"r²SCAN+rVV10": 3.33, "r²SCAN": 3.38, "PBEsol": 2.85, "LDA": 2.8, "HSE06": 4.21}}, "layered hexagonal (held flat)": {"r²SCAN+rVV10": {"a_A": 3.324, "c_A": 4.413, "c_over_a": 1.327, "mean_u": 0.5, "least_and_most_buckling_of_a_column_A": [0.0, 0.0], "volume_per_cation_site_A3": 21.12, "by_element": {"Al": {"coordination": 4.0, "bond_A": 1.921, "bader_charge_e": 2.51}, "Ga": {"coordination": 3.9, "bond_A": 1.949, "bader_charge_e": 1.71}, "Sc": {"coordination": 4.7, "bond_A": 2.083, "bader_charge_e": 1.87}, "N": {"coordination": 4.1, "bond_A": 1.96, "bader_charge_e": -2.22}}, "mean_stress_in_the_plane_GPa": -9.8}, "r²SCAN": {"a_A": 3.328, "c_A": 4.426}, "PBEsol": {"a_A": 3.329, "c_A": 4.404}, "LDA": {"a_A": 3.303, "c_A": 4.359}, "gap_eV": {"r²SCAN+rVV10": 2.21, "r²SCAN": 2.23, "PBEsol": 1.81, "LDA": 1.76, "HSE06": 3.05}, "last_filled_and_first_empty_levels'_shifts_from_the_wurtzite_phase_eV": {"HSE06": [0.91, -0.25]}}}, "r²SCAN+rVV10_structure_of_the_wurtzite_phase": {"cell_A": [[9.973, 0.0, 0.0], [0.0, 11.516, 0.0], [0.0, 0.0, 9.783]], "fractional_positions": {"Al": "0.9989 0.0039 0.0026; 0.1610 0.2508 0.0036; 0.9985 0.1625 0.2519; 0.1617 0.4115 0.2487; 0.9941 0.0014 0.5037; 0.9935 0.1674 0.7546; 0.0012 0.5007 0.0023; 0.1555 0.9197 0.2569; 0.9943 0.4977 0.5031; 0.1565 0.7539 0.5092; 0.9908 0.6650 0.7503; 0.1579 0.9206 0.7491; 0.3307 0.1724 0.2618; 0.5026 0.4070 0.2612; 0.5109 0.2477 0.5025; 0.3340 0.4963 0.0108; 0.5008 0.7497 0.0013; 0.5080 0.9210 0.2560; 0.5099 0.7513 0.5041; 0.5030 0.9129 0.7494; 0.8374 0.2456 0.0040; 0.6694 0.1605 0.2557; 0.8342 0.2498 0.5022; 0.6763 0.1655 0.7507; 0.8399 0.7504 0.0026; 0.8377 0.9205 0.2521; 0.6775 0.5008 0.5021; 0.8414 0.9161 0.7528", "Ga": "0.1520 0.2531 0.5020; 0.1582 0.4169 0.7559; 0.0033 0.6707 0.2545; 0.6741 0.9988 0.5071; 0.8379 0.4151 0.7559; 0.6647 0.5005 0.0024; 0.8334 0.7508 0.5017; 0.6764 0.6715 0.7570", "Sc": "0.1565 0.7516 0.9857; 0.3290 0.0011 0.0006; 0.5016 0.2527 0.9958; 0.3325 0.9934 0.4832; 0.3277 0.1660 0.7319; 0.5053 0.4188 0.7348; 0.3308 0.6737 0.2414; 0.3270 0.4968 0.4815; 0.3336 0.6680 0.7383; 0.6729 0.9957 0.9878; 0.8357 0.4119 0.2390; 0.6693 0.6702 0.2384", "N": "0.9997 0.0030 0.1975; 0.1625 0.2470 0.2004; 0.9923 0.1620 0.4457; 0.1449 0.4132 0.4405; 0.9969 0.0053 0.6974; 0.1448 0.2540 0.6999; 0.9984 0.1679 0.9496; 0.1657 0.4173 0.9581; 0.0134 0.5067 0.1937; 0.1584 0.7639 0.1983; 0.0019 0.6625 0.4551; 0.1453 0.9117 0.4506; 0.9975 0.5038 0.6976; 0.1481 0.7564 0.7087; 0.9831 0.6556 0.9424; 0.1530 0.9275 0.9419; 0.3311 0.0034 0.2275; 0.5011 0.2441 0.2135; 0.3345 0.1801 0.4610; 0.5177 0.4109 0.4598; 0.3321 0.9838 0.7018; 0.5167 0.2404 0.6985; 0.3202 0.1748 0.9469; 0.4959 0.4276 0.9487; 0.3344 0.4837 0.2147; 0.4997 0.7670 0.1941; 0.3313 0.6843 0.4660; 0.5171 0.9097 0.4492; 0.3202 0.4938 0.6918; 0.5158 0.7543 0.6972; 0.3415 0.6588 0.9653; 0.4975 0.9049 0.9418; 0.6696 0.9998 0.2035; 0.8334 0.2335 0.1974; 0.6718 0.1660 0.4507; 0.8347 0.4143 0.4533; 0.6728 0.9982 0.7126; 0.8348 0.2476 0.6967; 0.6812 0.1721 0.9428; 0.8387 0.4121 0.9624; 0.6527 0.4914 0.2014; 0.8465 0.7612 0.1956; 0.6666 0.6633 0.4514; 0.8377 0.9181 0.4471; 0.6839 0.5089 0.6973; 0.8383 0.7556 0.7009; 0.6705 0.6719 0.9629; 0.8513 0.9090 0.9456"}}, "run_times": ["one phase's search with PET-MAD, and its r²SCAN+rVV10 relaxations in our DFT code, 2 runs (96 atoms): 133 to 204 s each on 8 vCPUs (AMD EPYC).", "one phase's r²SCAN+rVV10 relaxations in our DFT code as a clamped film, with starts and steps from PET-MAD (96 atoms): 154 s on 8 vCPUs (Intel Xeon).", "one route's r²SCAN+rVV10 relaxations and elastic bands in our DFT code, with starts and steps from PET-MAD (96 atoms): 1,185 s on 8 vCPUs (Intel Xeon).", "r²SCAN+rVV10 single points in our DFT code, with a search for lower electronic states and Bader charges (96 atoms): 864 s on 8 vCPUs (Intel Xeon).", "the phases, bands and saddle relaxed again in r²SCAN, in our DFT code, with steps from PET-MAD (96 atoms): 682 s on 8 vCPUs (Intel Xeon).", "r²SCAN single points in our DFT code, with a search for lower electronic states (96 atoms): 217 s on 8 vCPUs (AMD EPYC 9755).", "the phases, bands and saddle relaxed again in PBEsol, in our DFT code, with steps from PET-MAD (96 atoms): 707 s on 8 vCPUs (Intel Xeon).", "PBEsol single points in our DFT code, with a search for lower electronic states (96 atoms): 106 s on 8 vCPUs (Intel Xeon).", "the phases, bands and saddle relaxed again in LDA, in our DFT code, with steps from PET-MAD (96 atoms): 436 s on 8 vCPUs (Intel Xeon).", "LDA single points in our DFT code, with a search for lower electronic states (96 atoms): 117 s on 8 vCPUs (Intel Xeon).", "HSE06 single points in our DFT code, with a search for lower electronic states (96 atoms): 26 s on one H100."]}